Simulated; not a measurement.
{"step": "BH2OC(CH3)(CHC(CH3)(O))* → acac* + BH2*", "abbreviations": {"acac": "acetylacetonate, C5H7O2"}, "face": "Pt(111)", "about": "Part of a network of reactions for the thermal atomic layer deposition of Pt on itself. The slab was cut from the crystal at rev-vdW-DF2's lattice (a = 3.954 Å), and is 6.8 Å thick, with its lowest 50% of atoms held. In rev-vdW-DF2's tests of this slab with Cl, CO and an adatom, a finer k-mesh than the energies' moved an energy of adsorption by up to 0.02 eV (1.5%), a wider cell (where the site was the same) by 0.03 eV (1.7%), and more held layers by 0.04 eV (2.7%), where the percentages are of those energies' mean size.", "method": "Plane-wave PAW DFT in our DFT code. rev-vdW-DF2 made the structures and vibrations, from starts that learned potentials proposed, and r²SCAN+rVV10, optB88-vdW and RPBE are single points on those structures. optB88-vdW is close kin to rev-vdW-DF2, so their agreement shows little, and RPBE has no dispersion, so it binds large fragments too weakly. A star marks what is adsorbed. Each fragment is alone in its cell on a clean face, where a film that grows is crowded and rough. Energies are electronic, with no zero-point energy unless they say so. The slab is Pt76, with its lowest 38 atoms held, in a cell of 1.29 nm² by 25 Å, with a dipole correction. Its k-mesh is 2×2 shifted for structures and 3×3 shifted for energies, which are extrapolated from a Gaussian smearing of 0.2 eV. Each energy had a search for lower electronic states. rev-vdW-DF2's also tested for a magnet, and the other methods have spin only where it found one. Wavenumbers are with the slab held still, so by the reduced mass the stretch of a bond to one of its atoms is too low, by up to about half where that atom is much the lighter. Reactants and products are each at their lowest found, and apart, from runs that aren't among those timed here. Free molecules and solids were relaxed in rev-vdW-DF2 too, in cells and meshes of their own, and each method has one cutoff for them and the slab. Atoms count as bonded within 1.22 times the sum of their covalent radii plus 0.1 Å, and hollows of different stacking aren't told apart.", "search": "The learned potential PET-MAD began 36 scans and 80 guesses with the bonds half made, and refined the lowest, which it also tried at 24 other places. Another learned potential climbed from 32 copies of the lowest tops. DFT tried 5 of the lowest paths, and a lower one may exist. Moves between sites and conformers are taken to be faster than the step. One calculator jumped between all these structures, which is the likely cause of any warning on its trajectory's energy.", "known_errors": ["Against 15 barriers of small molecules on Ru, Rh, Ir and NiAl, derived from measurements (three are those of functionals that match molecular beams, one of them RPBE), the mean absolute error was 0.41 eV (46% of the mean size) in rev-vdW-DF2, 0.50 (55%) in r²SCAN+rVV10, 0.35 (39%) in optB88-vdW and 0.16 (18%) in RPBE. On average rev-vdW-DF2 put the 7 from the gas 0.56 eV (77%) too low, the 5 splittings on the surface 0.29 eV (31%) too low and the 3 recombinations 0.28 eV (22%) too high. In rev-vdW-DF2, 29 differences between them of over 0.2 eV (0.87 on average) were 58% off, and 86% had the right sign. So rev-vdW-DF2 missed our pass mark (0.2 eV and 25%, with differences under 50% off and 85% right in sign). RPBE met it. Trends between faces are barely tested. No measured case had a halogen, a precursor or a large ligand, or was on Mo or a silicide.", "A random 162 steps were searched again on PET-MAD alone, about three times as hard and from another seed. In rev-vdW-DF2 its top was over 0.1 eV lower (about 14% of a typical barrier) in 24, and that much higher in 11. Only 10 of the lower ones were converged saddles that lead to the products, and those were at most 0.5 eV lower.", "As a test of the program alone, VASP made r²SCAN+rVV10 single points on the same structures for 1099 steps of smaller fragments without spin. Its barriers differed from our DFT code's by a mean 0.004 eV (0.6% of their mean size), and by at most 0.03."], "outcome": "On the lowest proposed path DFT couldn't converge this step's saddle, so the barrier is only an estimate, which may be too high or too low. The top is no stationary point: DFT relaxed it with its reacting coordinates held where PET-MAD's path was highest, and with springs on any other bond within the adsorbate that was about to part. ", "in_rev-vdW-DF2": {"apart": {"BH2OC(CH3)(CHC(CH3)(O))*": "B to 1 Pt; C to 1 Pt (×3); O to 1 Pt", "BH2*": "B to 3 Pt; H to 1 Pt (×2)", "acac*": "O to 1 Pt (×2); C to 1 Pt (×2)"}, "at_the_top": {"bonds_to_the_slab_Å": {"B1–Pt(s)": [2.06, 2.34], "H2–Pt(s)": [1.68], "C10–Pt(s)": [2.16], "O17–Pt(s)": [2.19]}, "own_bonds_Å": {"B1–H2": 1.4, "B1–H3": 1.21, "B1–O4": 1.75, "O4–C5": 1.28, "C5–C6": 1.5, "C5–C10": 1.46, "C10–C12": 1.49, "C12–C13": 1.5, "C12–O17": 1.25}, "bader_charge_e": 0.27, "bader_charges_e": {"B1": 1.38, "O4": -1.18, "C5": 0.78, "C6": 0.01, "C10": -0.1, "C12": 0.87, "C13": 0.01, "O17": -1.04}, "work_function_eV": {"clean": 5.95, "with_it": 4.61}, "d_band_centre_of_the_bonded_atoms_when_clean_eV": -2.18, "largest_move_of_a_slab_atom_Å": 0.2, "wavenumbers_cm-1": "188i 23 85 88 125 131 153 192 217 228 252 279 320 378 452 483 512 552 564 576 618 634 753 819 872 910 974 989 997 1019 1182 1229 1245 1276 1334 1343 1378 1410 1419 1433 1439 1512 1706 2496 2843 2938 2950 3008 3018 3044 3059", "structure_Å": "B1 0.00 0.00 1.80; H2 -1.29 0.54 1.83; H3 -0.16 -0.80 2.68; O4 0.81 1.32 2.61; C5 2.05 1.64 2.67; C6 2.30 3.01 3.24; H7 3.25 3.44 2.90; H8 1.48 3.68 2.93; H9 2.29 2.95 4.34; C10 3.14 0.78 2.22; H11 2.84 -0.29 2.16; C12 4.51 0.82 2.80; C13 4.78 1.39 4.17; H14 3.93 1.27 4.85; H15 5.67 0.92 4.58; H16 4.99 2.47 4.07; O17 5.49 0.30 2.24; Pt(s) -1.56 0.67 0.18; Pt(s) 0.96 -0.53 0.05; Pt(s) 3.17 1.21 0.10; Pt(s) 5.77 0.07 0.07"}}, "notes": ["Past the top further bonds part, to give acac* + BH* + H*, so the path doesn't end at the equation's products, and any backward rate follows only from detailed balance.", "In RPBE the reactant lies above the free molecule at this structure, so that method's rates here mean little.", "No barrier was sought between the gas and its adsorbed state.", "In rev-vdW-DF2, r²SCAN+rVV10, RPBE the top lies below the reactants or the products, so the barrier is only the rise to the higher of those."], "run_times": ["a search for a fragment's poses with the learned potential PET-MAD (93 atoms): 1,104 s on 16 vCPUs (AMD EPYC).", "a search for a step's saddles with the learned potential PET-MAD (93 atoms): 6,483 s on 16 vCPUs (Intel Xeon).", "rev-vdW-DF2 search for a saddle and its ends in our DFT code, with the learned potential PET-MAD choosing the steps, 2 runs (93 atoms): 592 to 8,712 s each on 16 vCPUs (AMD EPYC, Intel Xeon).", "rev-vdW-DF2 relaxation of a slab in our DFT code (76 atoms): 85 s on 16 vCPUs (Intel Xeon).", "rev-vdW-DF2 single point on a slab in our DFT code, with a search for lower electronic states, 3 runs (76 to 93 atoms): 26 to 482 s each on 16 vCPUs (AMD EPYC).", "r²SCAN+rVV10 single point on a slab in our DFT code, with a search for lower electronic states, 2 runs (76 to 93 atoms): 201 to 241 s each on 16 vCPUs (AMD EPYC).", "optB88-vdW single point on a slab in our DFT code, with a search for lower electronic states, 2 runs (76 to 93 atoms): 106 to 258 s each on 16 vCPUs (AMD EPYC, Intel Xeon).", "RPBE single point on a slab in our DFT code, with a search for lower electronic states, 2 runs (76 to 93 atoms): 88 to 135 s each on 16 vCPUs (Intel Xeon).", "searches for saddles and their ends with a learned potential, and not DFT (93 atoms): 24 s on one shared H100.", "rev-vdW-DF2 force constants of an adsorbate by finite differences in our DFT code, 3 runs (93 atoms): 1,117 to 1,514 s each on 16 vCPUs (AMD EPYC, Intel Xeon)."]}